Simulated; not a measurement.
{"formula": "GaAl14Si", "space_group": "Amm2", "property": "electric field gradients and quadrupole couplings", "method": {"name": "r²SCAN", "program": "dft", "known_error": "In our tests on 74 crystals, 83 quadrupole couplings of various elements lay typically 10% from the measured ones, and within 25% four times in five, though small ones can be far off."}, "notes": ["The gradients are for atoms at rest. Vzz is the tensor's principal value of largest size. A coupling is the size of eQVzz/h, for the isotope's tabulated quadrupole moment Q (Stone, IAEA, INDC(NDS)-0833, 2021). A site's number counts its element's sites in the structure's order."], "caution": "Some of these results are doubtful; see the notes after them.", "values": {"sites": {"Ga": {"Vzz_1e21_V_per_m2": 2.31, "asymmetry": 0.04, "isotope": "69Ga", "quadrupole_coupling_size_MHz": 9.56, "highest_NQR_line_MHz": 4.78}, "Al1": {"Vzz_1e21_V_per_m2": -0.11, "asymmetry": 0.67, "Vzz_axis": "along c", "isotope": "27Al", "quadrupole_coupling_size_MHz": 0.404, "highest_NQR_line_MHz": 0.113}, "Al2": {"Vzz_1e21_V_per_m2": -0.12, "asymmetry": 0.36, "Vzz_axis": "along c", "isotope": "27Al", "quadrupole_coupling_size_MHz": 0.442, "highest_NQR_line_MHz": 0.13}, "Al3": {"Vzz_1e21_V_per_m2": 0.52, "asymmetry": 0.27, "Vzz_axis": "along its bonds to Al and Si", "isotope": "27Al", "quadrupole_coupling_size_MHz": 1.83, "highest_NQR_line_MHz": 0.542}, "Al4": {"Vzz_1e21_V_per_m2": 0.39, "asymmetry": 0.38, "Vzz_axis": "towards a neighbouring Ga", "isotope": "27Al", "quadrupole_coupling_size_MHz": 1.37, "highest_NQR_line_MHz": 0.401}, "Al5": {"Vzz_1e21_V_per_m2": 0.95, "asymmetry": 0.97, "Vzz_axis": "along c", "isotope": "27Al", "quadrupole_coupling_size_MHz": 3.36, "highest_NQR_line_MHz": 0.893}, "Al6": {"Vzz_1e21_V_per_m2": 0.23, "asymmetry": 0.55, "Vzz_axis": "along a", "isotope": "27Al", "quadrupole_coupling_size_MHz": 0.823, "highest_NQR_line_MHz": 0.235}, "Al7": {"Vzz_1e21_V_per_m2": 0.64, "asymmetry": 0.45, "Vzz_axis": "at 77° to its shortest bond (to Al)", "isotope": "27Al", "quadrupole_coupling_size_MHz": 2.28, "highest_NQR_line_MHz": 0.659}, "Si": {"Vzz_1e21_V_per_m2": 0.83, "asymmetry": 0.12}}}, "structure": {"cell": {"a": 9.249, "b": 5.656, "c": 9.708}, "sites": [["Ga", "2a", 0, 0, 0], ["Al", "2b", 0.5, 0, 0.1668], ["Al", "2b", 0.5, 0, 0.6664], ["Al", "4c", 0.2472, 0, 0.3343], ["Al", "4c", 0.2509, 0, 0.8333], ["Al", "4d", 0, 0.2498, 0.751], ["Al", "4e", 0.5, 0.2506, 0.9167], ["Al", "8f", 0.2489, 0.2489, 0.5834], ["Si", "2a", 0, 0, 0.5037]], "relaxed_in": "r²SCAN", "starting_structure": "a calculated one from the Alexandria database"}, "ground_state": {"method": "r²SCAN", "program": "dft", "energy_above_hull_meV_per_atom": 66, "magnetic_order": "none"}, "notes_on_the_results": {"notes": ["At Al1, a coarser mesh of k-points changes the gradient by 20%.", "At Al2, a coarser mesh of k-points changes the gradient by 26%.", "At Al4, a coarser mesh of k-points changes the gradient by 9%.", "At Al6, a coarser mesh of k-points changes the gradient by 13%.", "At Al7, a coarser mesh of k-points changes the gradient by 5%.", "By Löwdin's projections, Al3's p orbital along the axis of Vzz holds 0.65 electrons, and the two across it 0.69 each on average; Al5's p orbital along the axis of Vzz holds 0.63 electrons, and the two across it 0.68 each on average; Al7's p orbital along the axis of Vzz holds 0.64 electrons, and the two across it 0.68 each on average. These counts move charge from anions to cations, so they compare only between sites with like neighbours, and to about 0.03 electron. In our tests an imbalance of under 0.2 electron followed the gradient poorly.", "At Ga and Si, a coarser mesh of k-points may change the gradient by up to a quarter, or by 0.04 × 10²¹ V/m² where it is small.", "Where the asymmetry is near 1, Vzz's sign and axis say little."]}, "run_times": {"this_property": ["r²SCAN single point with electric field gradients, 2 runs (16 atoms): 10 s (360 k-points) and 15 s (864 k-points) on 16 vCPUs (AMD EPYC).", "r²SCAN single point (16 atoms, 864 k-points): 17 s on 16 vCPUs (AMD EPYC).", "Together these used 11 vCPU-minutes."]}}